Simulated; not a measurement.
{"formula": "TaIr7", "space_group": "Fm-3m", "property": "lattice thermal conductivity", "of": {"temperature_K": 300}, "method": {"name": "the phonons' Boltzmann equation with three-phonon, four-phonon and isotope scattering but none by electrons, and wave-like tunnelling between branches, on forces from r²SCAN", "program": "The DFT code, phono3py 4.13 and FourPhonon 1.3, with our own scripts for the force constants", "known_error": "In our test on six metals, against the lattice's part in published calculations that have the electrons' scattering, three came within 15% and three were about 2 to 4 times too high, and four carbides and nitrides that we checked for their high values were 4 to 9 times too high."}, "notes": ["Its metals are perfectly ordered here, and a real alloy of them may not be. The conductivity is the ordered model's. Scattering by disorder is left out, so the disordered alloy's may be several times lower, above all where it mixes unlike masses.", "The conductivity is a mean over directions, for the perfect lattice as it is at 0 K, whether or not that survives to this temperature.", "The force constants were fitted to the forces in 62 randomly displaced supercells, without the long-range forces of Born charges, which need a gap.", "In r²SCAN the crystal has no gap, or one of under 0.1 eV. Heat that electrons carry, which is most of a good metal's, is left out, and so is their scattering of phonons. In our test, InAs, InSb and black phosphorus, whose calculated gaps are under 0.1 eV, came within 13% of their measured conductivities. Cu, TiC and θ-TaN came within 15% of the lattice's part in published calculations that have that scattering, but W was 4 times as high. Al was about 2 to 3.5 times as high as published even without it.", "The strongest bonds set the cubic forces' share, which says little of a loosely held atom.", "The carriers' medians are weighted by the heat that each mode carries, and that of the free path needn't be the product of the other two. These medians follow whichever modes still carry the heat, so more scattering can raise them.", "Branches are counted from the lowest at each wavevector.", "The phonons' mesh has 1,331 wavevectors, and a listed mode's share of the heat is that of all its equivalent wavevectors together. The modes nearest Γ also stand for the longer waves that the mesh misses, so their shares, and those of the lowest frequencies, depend on the mesh. The four-phonon rates are sampled at random, so the lifetime and share of a mode that is scattered mostly that way can be far off.", "Tunnelling between branches is in the conductivity, and is left out of the shares of the heat and of the medians. Tunnelling isn't calculated again for any figure in grains, with one isotope or without four-phonon scattering.", "The grains' walls are taken to scatter every phonon.", "This cell is nearly made up of copies of a smaller one, whose branches it folds together, so tunnelling's share isn't settled. In our test, on structures that a learned potential relaxed and with its forces, practically pure MgO, Si and AlN in cells of 16 to 64 atoms got 11 to 25% less conductivity than in their own cells, and up to 22% of it counted as tunnelling, against under 1%.", "The heat capacity and the diffusivity too are the vibrations' alone.", "The supercells' electrons are smeared by 0.2 eV, which weakens any anomaly that comes from the Fermi surface.", "Wavevectors q are in the reciprocal axes of the conventional cell.", "The values leave out spin–orbit coupling."], "caution": "Some of these results are doubtful; see the notes after them.", "values": {"conductivity_W_per_m_K": 22, "isotopically_pure_conductivity_W_per_m_K": 23, "conductivity_in_100_nm_grains_W_per_m_K": 15, "lattice_thermal_diffusivity_mm2_per_s": 8.1, "isochoric_heat_capacity_MJ_per_m3_K": 2.74, "heat_carriers": {"median_free_path_nm": 43, "median_speed_km_per_s": 1.9, "median_lifetime_ps": 25, "percent_of_heat_capacity_that_carries_half_the_heat": 6.7}, "frequency_below_which_heat_is_carried_cm-1": {"50%": 108, "90%": 145}, "percent_of_heat_by_frequency_cm-1": {"0 to 40": 7, "40 to 60": 3, "60 to 80": 7, "80 to 100": 19, "100 to 120": 33, "120 to 140": 17, "140 to 160": 10, "over 160": 3}, "percent_of_heat_by_branch": {"1": 14, "2": 16, "3": 21, "4": 8, "5": 6, "6": 5, "7 to 24": 30}, "modes_that_carry_the_most_heat": [{"branch": 3, "at": "q = (4/11, 2/11, 2/11)", "equivalent_wavevectors": 24, "frequency_cm-1": 99, "speed_km_per_s": 4.3, "lifetime_ps": 40, "percent_of_heat": 2.6}, {"branch": 3, "at": "q = (5/11, 1/11, 1/11)", "equivalent_wavevectors": 24, "frequency_cm-1": 100, "speed_km_per_s": 4.2, "lifetime_ps": 39, "percent_of_heat": 2.3}, {"branch": 3, "at": "q = (3/11, 3/11, 1/11)", "equivalent_wavevectors": 24, "frequency_cm-1": 89, "speed_km_per_s": 4.5, "lifetime_ps": 26, "percent_of_heat": 1.9}, {"branch": 6, "at": "q = (5/11, 3/11, 1/11)", "equivalent_wavevectors": 48, "frequency_cm-1": 113, "speed_km_per_s": 3.0, "lifetime_ps": 30, "percent_of_heat": 1.8}, {"branch": 3, "at": "q = (4/11, 2/11, 0)", "equivalent_wavevectors": 24, "frequency_cm-1": 89, "speed_km_per_s": 4.4, "lifetime_ps": 26, "percent_of_heat": 1.8}, {"branch": 3, "at": "q = (2/11, 0, 0)", "equivalent_wavevectors": 6, "frequency_cm-1": 40, "speed_km_per_s": 5.0, "lifetime_ps": 53, "percent_of_heat": 1.7}, {"branch": 6, "at": "q = (4/11, 4/11, 2/11)", "equivalent_wavevectors": 24, "frequency_cm-1": 117, "speed_km_per_s": 3.5, "lifetime_ps": 37, "percent_of_heat": 1.5}, {"branch": 3, "at": "q = (3/11, 1/11, 1/11)", "equivalent_wavevectors": 24, "frequency_cm-1": 68, "speed_km_per_s": 5.0, "lifetime_ps": 15, "percent_of_heat": 1.5}], "heat_capacity_weighted_anharmonic_linewidth_percent_of_frequency": 0.26, "cubic_forces_at_classical_thermal_displacements_percent_of_harmonic": 14, "four_phonon_percent_of_heat_carrying_phonons_scattering": 29, "tunnelling_percent_of_conductivity": null}, "structure": {"cell": {"a": 7.746}, "sites": [["Ta", "4a", 0, 0, 0], ["Ir", "4b", 0.5, 0.5, 0.5], ["Ir", "24d", 0, 0.25, 0.25]], "relaxed_in": "r²SCAN", "starting_structure": "a calculated one from the Alexandria database"}, "ground_state": {"method": "r²SCAN", "program": "dft", "energy_above_hull_meV_per_atom": 44, "magnetic_order": "none"}, "notes_on_the_results": {"notes": ["Its phonons live so long that scattering by electrons, which is left out, may well dominate. So the conductivity may be several times too high, and fall too fast with temperature.", "The conductivity would be 72% higher without four-phonon scattering, and 4% lower in the relaxation-time approximation. The rise without four-phonon scattering is more than those collisions' share suggests, partly since it rests on modes with little other scattering, which are sampled coarsely.", "Our own correction for the longest sound waves, which phono3py's mesh samples poorly, gives 3% of the conductivity.", "A separate calculation of its harmonic spectrum, by frozen waves, found no imaginary mode at its own wavevectors."]}, "run_times": {"this_property": ["Drawing of randomly displaced supercells: 1 s on 4 vCPUs (Intel Xeon).", "r²SCAN single point, 66 runs: from 15 s (24 atoms, 50 k-points) to 2.4 min (40 atoms, 50 k-points) on 16 vCPUs, summing to 77 min.", "phono3py and FourPhonon, phonon Boltzmann transport with three-phonon scattering and randomly sampled four-phonon processes, after a fit of force constants to given forces (8 atoms, 1,331 three-phonon q-points): 2.0 min on 16 vCPUs (AMD EPYC).", "Together these used 21 vCPU-hours."]}}